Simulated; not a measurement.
{"subject": "Segregation of C in place of Si to the coincidence interface of tetragonal MoSi2(110) with β-Si3N4(0001)", "series": ["Guests in place of Si at the coincidence interface of tetragonal MoSi2(110) with β-Si3N4(0001), in which the guest changes", "C in place of Si at the interfaces of MoSi2 (C11b), in which the other material or the faces that meet changes"], "method": "Plane-wave PAW r²SCAN, at a cutoff of 510 eV, with no spin–orbit coupling, zero-point energy or entropy. The periodic cell has 110 sites and one guest for every 0.53 nm² of the interface, 7.8 Å from its images. Its size is fixed, and its second interface, whose atoms are held, is 13.6 Å away across the MoSi2. The learned potential PET-MAD proposed forms at the interface from 61 starts. r²SCAN relaxed 7 of those forms, mostly the likeliest to be lowest. The perfect crystal, in a cell of 81 sites, was searched likewise. Throughout, the perfect crystal included, the guest replaces one Si atom. It may prefer another sort of site, which isn't compared here. A guest beside a vacancy wasn't tried, and a large one may lie lower there. Nor was it tried on the sites of the Si3N4 or inside that, where it may lie lower. Relaxations ran to 0.015 eV/Å, looser than the program's default, on 6 k-points with a Gaussian smearing of 0.25 eV. Each energy is a single point on 42 k-points, at a smearing of 0.15 eV, with a search for lower electronic states, extrapolated to no smearing. In those the program solves a few k-points and interpolates to the rest, which isn't its default, and the search's trials take a coarser mesh. The other cells' meshes are about as dense. The other methods are such single points on r²SCAN's lowest structures, scaled to their own volume of MoSi2: PBEsol (480 eV, lengths × 0.9978) and RPBE (480 eV, lengths × 1.0101). Neighbours are an element's atoms up to 1.25 times as far as its nearest. A segregation energy is a form's energy less that of the guest's lowest form in the perfect crystal, so a negative one means that the interface binds it. The perfect crystal's lowest form was also relaxed in r²SCAN in a cell of 432 sites. That changes its lowest energy by -0.02 eV in r²SCAN, -0.01 eV in PBEsol and -0.01 eV in RPBE, and the segregation energies count from there. Whether the guest would dissolve or precipitate isn't tested.", "known_errors": "In our tests on 6 cases at interfaces, twice the area moved the lowest segregation energy by 0.04 eV on average (8% of the mean size, and at most 0.11 eV), and the change in the work of separation by 0.07 eV on average (8% of the mean size, and at most 0.18 eV). Harder searches on other potentials found a form over 0.05 eV lower, in the bulk or at the interface, in none of 20 random cases, and on the faces in 4 of 20. None of those tests had a compound wire or SiO2. In MoSi2 and WSi2 a defect's energy can converge slowly with the cell's size. So a weak binding's sign may differ at a lower coverage. ", "lab_check": "Too few measurements could be compared to pass or fail our segregation energies at interfaces. Against the only one, a loosely measured enthalpy at Al's interface with Al₂O₃, r²SCAN bound the guest too weakly, by 57% of the measured size.", "clean_interface": {"method": "r²SCAN", "surface_cells_of_wire_and_partner": [3, 1], "angle_between_their_shortest_lattice_vectors_deg": 29.9, "wire_strain_percent": 0, "partner_principal_strains_percent": [3.1, 2.8], "wire_thickness_A": 13.6, "partner_thickness_A": 12.1, "wire_atoms_in_a_full_layer": 9, "wire_atoms_added_at_the_interface": 0, "wires_outer_layers": [{"atoms": 9, "spacing_from_the_partners_first_layer_A": 2.05}], "pairs_across_the_interface": {"Mo-N": {"shortest_A": 2.8}, "Mo-Si": {"shortest_A": 2.46, "within_3.18_A": {"pairs_per_nm2": 5.6, "mean_A": 2.51}}, "Si-N": {"shortest_A": 1.77, "within_2.18_A": {"pairs_per_nm2": 7.5, "mean_A": 1.89}}, "Si-Si": {"shortest_A": 2.51, "within_2.66_A": {"pairs_per_nm2": 7.5, "mean_A": 2.57}}}, "work_of_separation_J_m2": 2.25, "work_of_adhesion_against_a_perfect_face_J_m2": 2.25, "work_of_parting_one_layer_within_the_wire_J_m2": 3.57, "found_by": "learned potentials' searches over translations and the number of the wire's formula units, with the lowest forms relaxed in r²SCAN. The orientation and termination were chosen, and the interface was kept sharp."}, "in_the_perfect_crystal": [{"form": "in place of Si", "r²SCAN": {"site_without_the_guest": {"neighbours": "9 Si at a mean 2.88 Å and 5 Mo at a mean 2.60 Å", "Voronoi_volume_A3": 13.4}, "guest_off_that_site_A": 0.59, "guest_to_neighbours_A": {"Si": [2.06], "Mo": [2.32, 2.32, 2.32, 2.32]}, "guest_Voronoi_volume_A3": 12.5, "largest_move_of_the_host_A": 0.07, "guest_Bader_charge_e": -1.3}}], "at_the_interface": [{"form": "in place of Si, 1.4 Å from the plane", "such_places_per_nm2": 1.88, "r²SCAN": {"site_without_the_guest": {"neighbours": "1 N at a mean 2.10 Å, 4 Mo at a mean 2.62 Å and 8 Si at a mean 2.82 Å", "Voronoi_volume_A3": 13.2}, "guest_off_that_site_A": 1.39, "guest_to_neighbours_A": {"Si": [1.92], "Mo": [2.06, 2.07, 2.12]}, "guest_Voronoi_volume_A3": 12.6, "largest_move_of_the_host_A": 0.56, "guest_Bader_charge_e": -1.63, "segregation_energy_eV": -2.57}}, {"form": "in place of Si, 1.3 Å from the plane (the roomiest site)", "such_places_per_nm2": 1.88, "r²SCAN": {"site_without_the_guest": {"neighbours": "5 Si at a mean 2.67 Å, 4 Mo at a mean 2.60 Å and 4 N at a mean 3.47 Å", "Voronoi_volume_A3": 15.3}, "guest_off_that_site_A": 1.07, "guest_to_neighbours_A": {"Si": [1.9, 2.19], "Mo": [2.07, 2.12, 2.2]}, "guest_Voronoi_volume_A3": 11.8, "largest_move_of_the_host_A": 1.07, "guest_Bader_charge_e": -1.75, "segregation_energy_eV": -1.87}}, {"form": "off its site, on the plane, with one Si site left empty 1.8 Å away", "such_places_per_nm2": 1.88, "r²SCAN": {"site_without_the_guest": {"neighbours": "1 N at a mean 1.77 Å and 3 Mo at a mean 2.65 Å", "Voronoi_volume_A3": 14.0}, "guest_off_that_site_A": 1.78, "guest_to_neighbours_A": {"N": [1.3]}, "guest_Voronoi_volume_A3": 12.0, "largest_move_of_the_host_A": 0.15, "guest_Bader_charge_e": 0.05, "segregation_energy_eV": -1.67}}, {"form": "off its site, 0.2 Å from the plane, towards the Si3N4, with one Si site (the tightest) left empty 1.7 Å away", "such_places_per_nm2": 1.88, "r²SCAN": {"site_without_the_guest": {"neighbours": "1 N at a mean 1.91 Å, 5 Si at a mean 2.63 Å and 4 Mo at a mean 2.68 Å", "Voronoi_volume_A3": 12.8}, "guest_off_that_site_A": 1.72, "guest_to_neighbours_A": {"N": [1.28]}, "guest_Voronoi_volume_A3": 13.6, "largest_move_of_the_host_A": 0.41, "guest_Bader_charge_e": 0.2, "segregation_energy_eV": -1.57}}, {"form": "in place of Si, on the plane", "such_places_per_nm2": 1.88, "r²SCAN": {"site_without_the_guest": {"neighbours": "1 N at a mean 1.77 Å", "Voronoi_volume_A3": 13.9}, "guest_off_that_site_A": 1.28, "guest_to_neighbours_A": {"N": [1.29]}, "guest_Voronoi_volume_A3": 13.6, "largest_move_of_the_host_A": 0.57, "guest_Bader_charge_e": 0.17, "segregation_energy_eV": -1.42}}, {"form": "in place of Si, 2.1 Å from the plane", "such_places_per_nm2": 1.88, "r²SCAN": {"site_without_the_guest": {"neighbours": "5 Si at a mean 2.66 Å, 4 Mo at a mean 2.60 Å and 3 N at a mean 3.39 Å", "Voronoi_volume_A3": 15.1}, "guest_off_that_site_A": 1.46, "guest_to_neighbours_A": {"Si": [1.96, 1.98, 2.03], "Mo": [2.36, 2.42, 2.53, 2.6]}, "guest_Voronoi_volume_A3": 11.8, "largest_move_of_the_host_A": 0.3, "guest_Bader_charge_e": -2.21, "segregation_energy_eV": -1.16}}], "lowest_form": {"segregation_energy_eV": {"r²SCAN": -2.57, "PBEsol": -1.82, "RPBE": -2.24}, "agreement": "The methods agree on the sign. In r²SCAN, PBEsol and RPBE the interface binds the guest. They span 0.75 eV, or 29% of the largest."}, "cohesion": {"method": "The cell is parted between its two materials by 13 Å of vacuum, with a dipole correction, and relaxed. The change in the work of separation is the guest's energy on the faces less that in its lowest form at the interface (Rice and Wang's measure), so a positive one strengthens it and a negative one embrittles it. This is ideal brittle parting, with no plasticity, and it matters only as far as the guest gathers there. r²SCAN relaxed 3 of the potential's forms on the faces. The two materials stay joined at the cell's second interface.", "lab_check": "This sort missed its lab check, of the sign of a guest's effect on adhesion. With the guest in the lowest form that counted on either face, r²SCAN (in some cases r²SCAN+rVV10) had the right sign in 12 of 13 cases where it lowers a measured adhesion, and in 6 of 11 where it raises one (3 of 11 before we found values on oxides' faces unsound, and stopped counting them). With the guest kept on the wire's face those were 9 of 13 and 9 of 11. Most of the measurements are loose, and a bare face can be far more reactive than a real one.", "doubts": ["Some of these results are doubtful; see the notes after them."], "with_the_guest_on_the_face_of_the_wire": {"form": "in place of Si, in the outermost plane of the face of MoSi2", "r²SCAN": {"site_without_the_guest": {"neighbours": "4 Si at a mean 2.61 Å and 4 Mo at a mean 2.61 Å"}, "guest_off_that_site_A": 0.99, "guest_to_neighbours_A": {"Si": [1.86], "Mo": [2.12, 2.13, 2.24]}, "largest_move_of_the_host_A": 0.31, "guest_Bader_charge_e": -1.7, "change_in_work_function_eV": 0.18, "segregation_energy_eV": -1.58}, "change_in_work_of_separation_eV_per_guest": {"r²SCAN": 0.99, "PBEsol": 0.49, "RPBE": 0.71}, "at_this_coverage": {"r²SCAN": {"J_m2": 0.3, "percent_of_the_clean_work": 13.3}}, "agreement": "The methods agree on the sign. In r²SCAN, PBEsol and RPBE it raises the work of this parting, which may not be the easiest. They span 0.50 eV, or 51% of the largest."}, "with_the_guest_on_the_face_of_the_other_material": "No form there counted, so there's no value, though that parting may be the easier one.", "notes_on_the_results": {"doubts": ["So its faces are metastable, and the value of a guest that disturbs them is unsure by up to about 0.3 eV."]}}, "structure": {"about": "The lowest form at the interface, relaxed in r²SCAN, in Å, from the guest outwards. The interface is normal to z.", "cell": [[6.765, 3.918, 0.0], [-6.787, 3.918, 0.0], [-1.081, -1.004, 25.682]], "atoms": "C 0.00 0.00 0.00; Si -1.46 -0.82 0.93; Mo -0.81 1.90 0.06; Mo 1.21 -1.67 0.05; Mo 0.09 0.04 -2.12; Si 0.79 -1.01 2.48; N -0.98 -0.86 2.57; N 1.38 0.64 2.60; Si 0.23 1.93 2.46; Si -2.19 -1.28 -2.00; Si -2.16 1.36 -2.05; Si 0.12 -2.56 -2.06; Si 0.11 2.66 -2.11; Si -3.33 0.67 0.15; Si 2.39 -1.24 -2.10; Si -1.09 -3.24 0.07; Si 2.38 1.35 -2.09; Mo 3.37 1.81 0.15; Si 3.80 -0.88 0.86; Si 3.10 0.91 2.54; Si -1.04 -0.60 -4.30; N -0.72 1.99 3.93; Si -2.07 -0.81 3.90; N 1.21 -1.92 3.91; Si 1.22 0.72 -4.31; N 3.77 -0.71 2.59; Mo -4.42 0.06 -2.06; Mo 1.23 -1.90 -4.32; Mo -1.04 2.02 -4.33; N -3.15 0.59 3.74; Si -2.46 2.21 3.88; Mo 4.65 0.03 -2.13; Si -3.31 0.71 -4.29; Si 0.69 -1.05 5.32; N -1.07 -0.85 5.33; N -3.11 -2.21 3.97; N 1.40 0.57 5.34; Si 3.49 -0.59 -4.33; Si 1.22 3.33 -4.33; Si 0.34 2.00 5.32; Si -5.69 -0.17 0.82; Mo 3.47 2.02 -4.31; N -5.55 -0.52 2.51; Si -4.90 0.38 3.84; Si 3.16 0.77 5.35; Mo 0.07 0.07 -6.53; N 3.88 -0.85 5.34; Si -2.19 -1.23 -6.54; Si 0.09 -2.53 -6.58; Si 2.33 -1.23 -6.55; Si -2.18 1.38 -6.59; N -0.63 2.01 6.77; Si 0.06 2.68 -6.57; Si 2.34 1.39 -6.57; Si -2.06 -0.86 6.75; N 1.18 -1.94 6.74; Si 5.73 0.71 -4.30; N -3.11 0.56 6.72; Si -2.39 2.18 6.74; N -5.40 -0.48 5.29; N -3.08 -2.31 6.77; Mo -4.44 0.08 -6.54; Mo 4.59 0.08 -6.54; Si 0.72 -1.07 8.18; N -1.05 -0.89 8.17; Si -4.87 0.37 6.72; N 1.43 0.55 8.22; Si 0.38 1.97 8.20; Si 3.19 0.74 8.19; Si -1.09 -0.57 -8.76; Si 1.19 0.74 -8.76; Mo 1.19 -1.88 -8.74; Mo -1.08 2.05 -8.77; N 3.92 -0.87 8.18; Si 3.45 -0.58 -8.81; Si 1.18 3.37 -8.82; Si -3.34 0.75 -8.90; Mo 3.44 2.07 -8.74; N -5.37 -0.50 8.15; Si -2.02 -0.88 9.60; N -0.61 1.97 9.64; N 1.23 -1.95 9.59; Si -2.37 2.17 9.59; N -3.08 0.54 9.64; N -3.06 -2.31 9.60; Si 5.68 0.74 -8.81; Si -4.84 0.35 9.57; Mo 0.03 0.11 -10.85; N -0.96 -0.88 10.98; Si 0.78 -1.09 11.05; Si 0.04 -2.44 -10.93; Si 2.36 1.40 -10.89; N 1.45 0.54 11.17; Si 0.37 1.93 11.10; Si -2.13 1.42 -11.20; Si 3.19 0.78 11.04; N 3.91 -0.84 10.97; Si 0.22 2.63 -11.38; Si 2.10 -1.07 -11.57; Mo 4.58 0.10 -10.94; Si -2.22 -1.34 -11.60; Mo -4.49 0.16 -11.06; N -5.34 -0.58 10.96; N 1.33 -2.06 12.37; Si -1.87 -0.86 12.46; N -0.67 2.05 12.52; N -3.05 0.55 12.47; N -3.02 -2.19 12.34; Si -2.45 2.29 12.46; Si -4.81 0.24 12.38"}, "run_times": ["relaxations with the learned potential PET-MAD, which propose the guest's sites, 3 runs (81 to 110 atoms): 62 to 290 s each on 16 vCPUs (AMD EPYC).", "r²SCAN relaxation, 21 runs (81 to 110 atoms): 51 to 776 s each on 8 vCPUs (AMD EPYC, Intel Xeon).", "r²SCAN single point, with a search for lower electronic states, in the DFT code, 12 runs (81 to 110 atoms): 231 to 1,324 s each on 8 vCPUs (AMD EPYC, Intel Xeon).", "PBEsol stresses of the perfect crystal, for its lattice, in the DFT code (3 atoms): 20 s on 16 vCPUs (AMD EPYC).", "PBEsol single point, with a search for lower electronic states, in the DFT code, 8 runs (81 to 110 atoms): 141 to 507 s each on 8 vCPUs (AMD EPYC, Intel Xeon).", "RPBE stresses of the perfect crystal, for its lattice, in the DFT code (3 atoms): 19 s on 16 vCPUs (AMD EPYC).", "RPBE single point, with a search for lower electronic states, in the DFT code, 8 runs (81 to 110 atoms): 165 to 534 s each on 8 vCPUs (AMD EPYC, Intel Xeon).", "r²SCAN single point, with a search for lower electronic states, in the DFT code, in which at least one calculation stopped for want of memory (110 atoms): 984 s on 8 vCPUs (Intel Xeon).", "r²SCAN single point, with a search for lower electronic states, in the DFT code (110 atoms): 931 s on 16 vCPUs (AMD EPYC).", "rev-vdW-DF2 stresses of the perfect crystal, for its lattice, in the DFT code (3 atoms): 36 s on 16 vCPUs (Intel Xeon).", "rev-vdW-DF2 single point, with a search for lower electronic states, in the DFT code, 2 runs (81 atoms): 114 to 119 s each on 8 vCPUs (AMD EPYC).", "r²SCAN relaxation (432 atoms): 15 s on one H100.", "r²SCAN single point, with a search for lower electronic states, in the DFT code, 2 runs (432 atoms): 69 to 104 s each on one H100.", "PBEsol single point, with a search for lower electronic states, in the DFT code, 2 runs (432 atoms): 22 to 34 s each on one H100.", "RPBE single point, with a search for lower electronic states, in the DFT code, 2 runs (432 atoms): 31 to 35 s each on one H100.", "rev-vdW-DF2 single point, with a search for lower electronic states, in the DFT code, 2 runs (432 atoms): 28 to 34 s each on one H100."]}